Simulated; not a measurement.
{"formula": "Cs2PbMnCl6", "space_group": "Fm-3m", "property": "effective masses", "method": {"name": "r²SCAN+U+rVV10 without spin–orbit coupling or phonons, as the bare bands' conductivity masses, averaged over each edge's carriers at 300 K", "program": "The DFT code and BoltzTraP2 26.3.1", "known_error": "We have no test on magnets, whose masses depend strongly on the functional and the U."}, "notes": ["The distance to the next band is the least at one k-point, among the states within 0.1 eV of the edge.", "The masses are averaged over magnetic domains.", "Spin–orbit coupling on its heavy atoms can change the masses markedly.", "The moments are held in their order, which a real crystal may have lost at 300 K. Another order, even of nearly the same energy, can halve or double a heavy mass.", "These masses can depend strongly on the U, and with the same U two codes differed by a quarter in one of our tests. Real carriers in such a crystal may hop as small polarons, which are left out.", "The remaining notes are on the crystal's structure and ground state.", "In our tests on five chlorides and bromides, the gap in r²SCAN with a U was up to 1.5 eV too narrow.", "With spin–orbit coupling a gap in r²SCAN+U+rVV10 is usually too narrow, so it needn't be nearer the real one than the gap without.", "r²SCAN+U+rVV10 can choose the wrong magnetic order, or give one to a crystal that really has none."], "values": {"electron_mass_mₑ": 0.6, "electron_density_of_states_mass_mₑ": 1.4, "effective_density_of_conduction_states_at_300_K_per_cm3": 4.4e+19, "distance_to_the_next_conduction_band_of_its_spin_eV": 0.32, "hole_mass_mₑ": 1.5, "hole_density_of_states_mass_mₑ": 3.0, "effective_density_of_valence_states_at_300_K_per_cm3": 1.3e+20, "distance_to_the_next_valence_band_of_its_spin_eV": 0.36}, "structure": {"cell": {"a": 10.686}, "sites": [["Cs", "8c", 0.25, 0.25, 0.25], ["Pb", "4a", 0, 0, 0], ["Mn", "4b", 0.5, 0.5, 0.5], ["Cl", "24e", 0.2644, 0, 0]], "relaxed_in": "r²SCAN+U+rVV10 (U = 1.7 eV on Mn)", "starting_structure": "a calculated one from the Alexandria database"}, "ground_state": {"method": "r²SCAN+U+rVV10", "program": "dft", "energy_above_hull_meV_per_atom": 8, "magnetic_order": "antiferromagnetic"}, "notes_on_the_results": {"notes": ["The magnetic cell is twice as large as the crystal's primitive cell. That folds the bands, so the next band can be the same one, brought from another wavevector."]}, "run_times": {"this_property": ["r²SCAN+U+rVV10 single point with band energies, 6 runs (20 atoms, 64 k-points, spin-polarised): from 20 s (bands at 16 k-points) to 1.8 min (bands at 320 k-points) on 16 vCPUs, summing to 6.5 min.", "BoltzTraP2, band interpolation and Boltzmann transport (20 atoms, 12 bands, 378 irreducible k-points): 10 s on 4 vCPUs (AMD EPYC).", "Together these used 1.7 vCPU-hours."]}}